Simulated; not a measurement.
{"formula": "Sr2P3", "space_group": "Pnna", "property": "band gap", "method": {"name": "HSE06, without phonons or spin–orbit coupling", "program": "dft", "known_error": "In our tests HSE06 closed several narrow gaps, of up to 0.3 eV, and an optical one of 0.75 eV. A zero can also be false where the real crystal has a lower symmetry."}, "structure": {"cell": {"a": 13.704, "b": 5.99, "c": 5.995}, "sites": [["Sr", "4c", 0.25, 0, 0.0078], ["Sr", "4d", -0.0011, 0.25, 0.25], ["P", "4d", 0.4066, 0.25, 0.25], ["P", "8e", 0.1702, 0.0202, 0.5192]], "relaxed_in": "r²SCAN", "starting_structure": "a guess, made by putting other elements into another crystal's structure, and relaxing or resizing it with learned potentials"}, "values": {"band_gap_eV": 0.0}, "ground_state": {"method": "r²SCAN", "program": "dft", "energy_above_hull_meV_per_atom": 132, "band_gap_eV": 0.0, "magnetic_order": "none"}, "notes_on_the_results": {"notes": ["The remaining notes are on the crystal's structure and ground state.", "Another structure of this formula, one built by analogy with a form of Sr₂Sb₃, in space group P2_1/c, lies 99 meV per atom below the crystal."]}, "run_times": {"this_property": ["HSE06 single point with band energies (20 atoms, 36 k-points, bands at 6 k-points): 28 s on 32 vCPUs (AMD EPYC)."]}}